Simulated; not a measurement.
{"formula": "Ti2Pd9Pt", "space_group": "P4/mmm", "property": "optical response and colour of a metal", "method": {"name": "r²SCAN", "program": "dft", "known_error": "In our tests on 21 metals, its reflectance near 633 nm missed the measured one by 4 percentage points in the median, but by 19 to 28 in copper, TiN and AuAl₂, and in an earlier test by 38 in VN."}, "notes": ["The spectrum is that of independent particles, without local fields or spin–orbit coupling. The free electrons' damping isn't calculated, but taken as 0.1 eV. The transitions between bands are smeared by 0.1 eV, and their lifetimes, which would smooth peaks and dips, are left out.", "A reflectance is a flat surface's at normal incidence, and the colour is that of its mirror reflection in daylight. They and ε are means over polarisations. The film is free-standing and has that mean ε, and the sunlight is AM1.5G. The sphere is far smaller than the wavelength, and a value for a range is a mean over photon energy. The dip is the lowest clear local minimum from 390 to 750 nm, and its place is only rough.", "The lowest plasmon is taken as the first energy at which ε₁ rises through zero with an ε₂ under 2, or under 5 if that zero is sharp. The strongest peak of energy loss can lie far higher. Over 8 eV ε₁ often grazes zero, so the plasmon can be many eV wide, and another zero could have counted. Its energy hasn't been tested against measurement."], "structure": {"cell": {"a": 3.9, "c": 11.732}, "sites": [["Ti", "2g", 0, 0, 0.3296], ["Pd", "1c", 0.5, 0.5, 0], ["Pd", "2e", 0, 0.5, 0.5], ["Pd", "2h", 0.5, 0.5, 0.3368], ["Pd", "4i", 0, 0.5, 0.1743], ["Pt", "1a", 0, 0, 0]], "relaxed_in": "r²SCAN", "starting_structure": "a calculated one from the Alexandria database"}, "values": {"unscreened_plasma_energy_of_free_electrons_eV": 3.6, "least_unscreened_plasma_energy_over_polarisations_eV": 2.23, "polarisation_of_plasmon_and_onset": "across c", "lowest_plasmon_eV": 8.63, "interband_onset_eV": null, "reflectance_percent": {"450 nm": 63, "550 nm": 65, "633 nm": 66, "650 nm": 66}, "permittivity_at_633_nm": {"ε1": -7.2, "ε2": 37}, "dip_in_reflectance": {"wavelength_nm": 450, "reflectance_percent": 63}, "interband_ε2": {"0.5 eV": 52, "0.75 eV": 37, "1 eV": 48, "1.25 eV": 58, "1.5 eV": 53, "2 eV": 36, "3 eV": 20, "5 eV": 5.6}, "plasmonic_quality_−ε1/ε2_at_633_nm": 0.19, "colour_CIELAB": {"L*": 85, "a*": -1, "b*": 2, "C*": 2}, "sunlight_absorbed_by_an_opaque_piece_percent": 34, "daylight_through_a_10_nm_film_percent": 12, "width_of_hyperbolic_range_eV": 0.0, "absorption_of_a_small_sphere_in_water_um2_per_um3": {"400 to 700 nm": 9.8, "700 to 1350 nm": 2.7}, "mean_interband_ε2_from_800_to_2500_nm": 49}, "ground_state": {"method": "r²SCAN", "program": "dft", "energy_above_hull_meV_per_atom": 48, "magnetic_order": "none"}, "notes_on_the_results": {"notes": ["The free electrons' plasma energy is 3.60 eV (4.1 across c and 2.2 along c). The plasmon is given for light polarised across c, where the crystal conducts best. That polarisation's ε₁ first rises through zero at 0.80 eV, but with an ε₂ of 35 that is too damped to count as a plasmon. The lowest zero that is sharp, or has little loss, is the plasmon at 8.63 eV.", "Up to 8 eV, the mean ε₂ of the transitions between bands has a local peak of 61 at 1.2 eV. For light polarised across c, the ε₂ of the transitions between bands is already over 1 at 0.3 eV, the lowest energy that is looked at, so no onset is given. A clear window, in which it stays under 1 just above the plasmon, is looked for only where the plasmon lies under 5 eV.", "At 633 nm, depending on the polarisation, it reflects 65% across c and 70% along c, a contrast of 5 points.", "The absorption of a small sphere of it in water has no strong, clear peak between 0.5 and 5 eV, but rises to 95 μm² per μm³ by 5 eV. The sphere's plasmon needs ε₁ near −3.5 and a small ε₂.", "From 0.3 eV, the lowest energy that is looked at, to 0.79 eV, ε₁ is negative for one polarisation and positive for another. But to count as hyperbolic it has to be larger in size than ε₂ in both, and no such range is 0.05 eV wide. Within that stretch it comes nearest at 0.48 eV, where ε is −69 + 78i across c and 43 + 42i along c."]}, "run_times": {"this_property": ["r²SCAN single point with independent-particle optics (12 atoms, 324 k-points, 162-point k-mesh for the optics, 219 bands, k·p interpolation between the k-points): 3.2 min on 4 vCPUs (AMD EPYC)."]}}